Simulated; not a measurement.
{"formula": "MgZr2In2", "space_group": "P4/mbm", "property": "Bader charges", "method": {"name": "r²SCAN, with Bader's analysis of the density", "program": "our DFT code", "known_error": "In our tests on over 100 crystals, our DFT code's and VASP's mean charges of an element differed by 0.01 e in the median, and by about 0.3 e at most, in perchlorates, where our DFT code's match a calculation with all the electrons."}, "notes": ["A Bader charge is not an oxidation state: in a salt it's usually smaller, and in an alloy it also counts how the atoms share the space.", "Our own script averages the atoms' charges, and gives any maximum of the density on a bond between two like atoms of a non-metal or metalloid to those atoms.", "Electrons between the atoms, as in an electride, count as an atom's unless the density has a maximum there."], "values": {"mean_charges_e": {"Mg": 1.41, "Zr": 1.14, "In": -1.84}, "mean_basin_volumes_Å3": {"Mg": 8.2, "Zr": 19.7, "In": 33.1}}, "structure": {"cell": {"a": 7.474, "c": 4.076}, "sites": [["Mg", "2a", 0, 0, 0], ["Zr", "4h", 0.1738, 0.6738, 0.5], ["In", "4g", 0.3692, 0.8692, 0]], "relaxed_in": "r²SCAN", "starting_structure": "a calculated one from the Alexandria database"}, "ground_state": {"method": "r²SCAN", "program": "our DFT code", "energy_above_hull_meV_per_atom": 114, "magnetic_order": "none"}, "run_times": {"this_property": ["Our DFT code, r²SCAN single point with Bader charges (10 atoms, 384 k-points): 35 s on 4 vCPUs (Intel Xeon)."]}}